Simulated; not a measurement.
{"formula": "Rb4Ge(P2S6)2", "space_group": "C2/c", "property": "a calculation that gave no result", "of": "a U for most anions' p and metals' d shells, and the gap", "method": {"name": "ACBN0, starting from the crystal as relaxed in r²SCAN+rVV10", "program": "Octopus 16.4", "in_general": "ACBN0 gives most anions' p shells and most metals' filled or filling d shells a U, from their Hartree–Fock energy, self-consistently in PBEsol without spin–orbit coupling. Its orbitals aren't orthogonalised, which can change gaps by 1 eV. A magnet starts from its ground state's order, and its orbitals' states aren't searched. On 67 crystals, four magnetic, our tests missed measured gaps by 0.5 eV on average, and by up to 2.4. Our own scripts read the gaps from them."}, "notes": ["Its times may leave out other runs that it had begun."], "structure": {"cell": {"a": 12.175, "b": 7.989, "c": 23.532, "beta": 100.16}, "sites": [["Rb", "8f", 0.0913, 0.0756, 0.1874], ["Rb", "8f", 0.1873, 0.4783, 0.5479], ["Ge", "4e", 0, 0.5268, 0.25], ["P", "8f", 0.0913, 0.2959, 0.8726], ["P", "8f", 0.1483, 0.4357, 0.3843], ["S", "8f", 0.0442, 0.2997, 0.4204], ["S", "8f", 0.0693, 0.3414, 0.6809], ["S", "8f", 0.0705, 0.2141, 0.9484], ["S", "8f", 0.1425, 0.3686, 0.2936], ["S", "8f", 0.1843, 0.1656, 0.8267], ["S", "8f", 0.1938, 0.0624, 0.5779]], "relaxed_in": "r²SCAN+rVV10", "starting_structure": "a measured one from the Crystallography Open Database"}, "notes_on_the_results": {"notes": ["The calculation was stopped at our limit on time or memory, which doesn't show that ACBN0 fails here."]}, "run_times": {"this_calculation": ["Octopus, PBEsol ACBN0 self-consistent DFT+U ground state, unfinished (42 atoms, 2×2×2 k-mesh, 44×44×140 real-space grid): 5.8 h on 32 vCPUs (Intel Xeon)."]}}